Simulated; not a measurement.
{"material": "Pnma Co₂Si(101) on P2₁/m HfSe₃(001)", "family": "metals on semiconductors and insulators", "design": {"substrate": "HfSe3", "film": "Co2Si", "fit": 1}, "method": "One abrupt interface between two stoichiometric slabs in vacuum, at 0 K, with the film strained to the substrate. Indices are on the axes of each space group's standard setting. Each crystal was relaxed beforehand in r²SCAN+rVV10 in VASP. The learned potential PET-MAD ranked its faces and endings, and with D3 chose the arrangement, and but for magnetic metals and some other magnets set the film's thinning and inner displacements and each slab's far face, which DFT holds as they are. r²SCAN+rVV10 in our DFT code (PAW, 480 eV, dipole correction) relaxed up to 6 Å on each side of the interface, and the same atoms of each slab alone, for up to three pairs of endings. The values are those of the pair with the highest work of separation less the cost of its two cuts, which is the potential's less what the bare slabs gain in DFT. Band edges are those of the unstrained bulk crystals in HSE06, plus any spin–orbit shift from r²SCAN in VASP, lined up by the atoms' potentials in each slab's middle, and followed to the interface along any field there.", "check_against_measurements": {"summary": "The barriers were compared with published measurements on 249 pairs, whatever face was measured and with a pair's two barriers related by its measured gap, and were 0.45 eV off for electrons and 0.53 for holes (root mean square), with the largest misses on wide gaps. Their differences between two substrates under one metal beat predicting none, though for electrons only narrowly without the gaps of over 5 eV, but those between two metals on one substrate didn't: they were 0.44 eV off against 0.38, though 70% of those measured at 0.2 eV or more had the right sign. The works were compared with those of 62 pairs, mostly from liquid drops on ceramics or glass and then raised by 28% (the median by which the solid metals' calculated surface energies exceed their liquids' measured surface tensions), and were 0.76 J/m² too high on average, most of all on nitrides, SiC and diamond, and their differences were worse than predicting none (1.04 against 0.54 J/m²). The dipole is unchecked. Where two metals' barriers were calculated to differ by 0.65 eV or more, the measured difference was typically a third of that, so a ranking of metals is the calculation's, and may not hold in real contacts. The 25 electron barriers that were calculated at 0.6 eV or less, with 1.5 eV or more for holes, were 0.5 eV too low on average. About a fifth of the library was added after this comparison: most of its magnets, ordered alloys and semimetals, every crystal of over 24 atoms, and those with Pr, Nd or a noble gas. Eleven electron barriers with those metals, seven of them Cr's, were then 0.77 eV off, or 0.43 without Cr on BN, which was 2.2 eV too low. Three more were stopped unfinished.", "properties": {"electron barrier": {"bar": "missed, with an error in a change of substrate of 0.63 eV, against a bar of 0.40 and 1.31 for predicting no change", "least_change_taken_as_resolved": "0.65 eV"}, "hole barrier": {"bar": "missed, with an error in a change of substrate of 0.80 eV, against a bar of 0.40 and 1.71 for predicting no change", "least_change_taken_as_resolved": "0.8 eV"}}, "failed": {"a barrier's change between two metals on one substrate": "an error of 0.44 eV, against a bar of 0.40 and 0.38 for predicting no change", "work of separation": "an error in a change of 1.04 J/m², against a bar of 0.45 and 0.54 for predicting no change"}}, "known_limit": "Against measurements of liquid metals on crystals with a gap, this method's works of separation did worse than predicting no change. They are those of ideal, clean faces, and can be many times the measured ones, above all on diamond, SiC and nitrides.", "warnings": ["Co₂Si is taken to have no magnetic order, and so has no spin here, whether or not r²SCAN would give it a moment.", "Nothing tests how far the two crystals would react in time, or whether this interface could be grown. Other faces, endings or oxygen contents can give very different values."], "caution": "Some of these results are doubtful; see the notes after them.", "substrate": {"formula": "HfSe3", "space_group": "P2_1/m", "lattice_lengths_A": [5.377, 3.723, 9.495], "face": "(001)", "cells_in_the_ending": 1, "outer_planes_before_relaxing": "Se₂, Hf at 1.6 Å, Se at 2.6 Å", "on_the_relaxed_bare_face": "each element's outermost atom lies at a depth of 0.0 Å for Se and 1.6 Å for Hf", "hse06_gap_eV": 0.83, "r2scan_rvv10_gap_without_spin_orbit_coupling_eV": 0.45, "spin_orbit_coupling_included": true, "bare_ionisation_energy_eV": 5.63, "bare_electron_affinity_eV": 4.8}, "film": {"formula": "Co2Si", "space_group": "Pnma", "lattice_lengths_A": [4.798, 3.659, 6.982], "face": "(101)", "cells_in_the_ending": 1, "outer_planes_before_relaxing": "Co, Co₂Si at 0.5 Å, Co at 0.9 Å, Si at 1.2 Å", "on_the_relaxed_bare_face": "each element's outermost atom lies at a depth of 0.0 Å for Co and 0.0 Å for Si", "note": "The lattice lengths are the unstrained crystal's, and the bare levels the strained film's.", "bare_work_function_eV": 5.06}, "fit": "2 cells of Co₂Si(101) on 3 of HfSe₃(001), with [010] along [010], in 60.1 Å² and 144 atoms; the film is strained by +1.7% and −4.8% in the plane and +1.6% along its normal", "values": {"electron_barrier_eV": 0.06, "hole_barrier_eV": 0.77, "work_of_separation_J_per_m2": 1.63, "shortest_distance_across_A": 2.17, "interface_dipole_eV": 0.19}, "standard_errors": {"electron_barrier_eV": 0.2, "hole_barrier_eV": 0.2, "interface_dipole_eV": 0.2}, "definitions": {"electron_barrier_eV": "The substrate's conduction edge less the Fermi level.", "hole_barrier_eV": "The Fermi level less the substrate's valence edge.", "work_of_separation_J_per_m2": "The energy to part the interface into two relaxed slabs, with the film still strained.", "shortest_distance_across_A": "The shortest distance between an atom of the substrate and one of the film.", "interface_dipole_eV": "How far joining raises the film's levels against the substrate's, from where a common vacuum level puts them.", "standard_errors": "Rough allowances for tied endings, a field in a slab, charge in r²SCAN's bands or a semimetal's gap on the k-mesh. They aren't statistical, and leave out the method's own error."}, "search": ["the learned potential PET-MAD, with D3's dispersion, relaxed 48 placings of 3 pairs of endings, and has a work of separation of 1.84 J/m² for this one", "HfSe₃ ends, before relaxing and in one cell of its face, in Se₂, Hf at 1.6 Å, Se at 2.6 Å", "Co₂Si ends, before relaxing and in one cell of its face, in Co, Co₂Si at 0.5 Å, Co at 0.9 Å, Si at 1.2 Å"], "other_endings": ["in the same DFT with Co₂Si ending in Si, Co at 0.3 Å, Co₂Si at 0.7 Å, Co at 1.2 Å, which ranks 0.21 J/m² behind: electron barrier 0.00 eV, hole barrier 0.83 eV, dipole +0.21 eV and work of separation 1.37 J/m², with a bare work function of 5.01 eV for Co₂Si and Co–Se nearest across (its joined cell's furthest atom, of Se, moved 1.78 Å; less sure, for charge in r²SCAN's own bands, a negative barrier and a rearranged joined cell)", "in the same DFT with Co₂Si ending in Co₂Si, Co at 0.5 Å, Si at 0.8 Å, Si at 1.6 Å, which ranks 0.34 J/m² behind: electron barrier 0.09 eV, hole barrier 0.74 eV, dipole −0.10 eV and work of separation 1.52 J/m², with a bare work function of 4.79 eV for Co₂Si and Co–Se nearest across (its joined cell's furthest atom, of Se, moved 0.33 Å; less sure, for charge in r²SCAN's own bands)"], "bonding": "shortest distance across 2.17 Å (Co–Se, the film's atom first); contacts within 1.17 times their covalent radii and 0.7 Å of both atoms' shortest: Co–Se 16.7 per nm² at 2.17–2.49 Å", "structure": {"cell_A": [[3.723, 0.0, 0.0], [0.0, 16.13, 0.0], [0.0, 0.0, 51.2]], "symbols": "Se Se Hf Se Se Hf Se Se Se Se Hf Se Se Hf Se Se Se Se Hf Se Se Hf Se Se Se Se Hf Se Se Hf Se Se Se Se Hf Se Se Hf Se Se Se Se Hf Se Se Hf Se Se Se Se Hf Se Se Hf Se Se Se Se Hf Se Se Hf Se Se Se Se Hf Se Se Hf Se Se Co Si Co Co Co Si Si Co Co Co Si Co Co Si Co Co Co Si Si Co Co Co Si Co Co Si Co Co Co Si Si Co Co Co Si Co Co Si Co Co Co Si Si Co Co Co Si Co Co Si Co Co Co Si Si Co Co Co Si Co Co Si Co Co Co Si Si Co Co Co Si Co", "substrate_atoms": 72, "positions_from_the_learned_potential_A": [[0.93, 5.16, 6.83], [0.92, 2.14, 6.85], [2.79, 0.96, 8.45], [2.79, 3.65, 9.44], [0.93, 0.96, 10.42], [0.93, 3.65, 11.4], [2.79, 2.45, 13.0], [2.79, 4.82, 13.03], [0.93, 1.01, 16.24], [0.93, 3.38, 16.28], [2.79, 2.18, 17.87], [2.79, 4.88, 18.85], [0.93, 2.18, 19.84], [0.93, 4.88, 20.82], [2.79, 3.68, 22.42], [2.79, 0.67, 22.45], [0.93, 2.24, 25.66], [0.93, 4.61, 25.69], [2.79, 3.42, 27.29], [2.82, 0.73, 28.25], [0.93, 3.42, 29.26], [0.98, 0.74, 30.18], [2.73, 4.76, 31.95], [2.75, 2.03, 31.73], [0.93, 10.54, 6.83], [0.92, 7.52, 6.85], [2.79, 6.34, 8.45], [2.79, 9.03, 9.44], [0.93, 6.33, 10.42], [0.93, 9.02, 11.4], [2.79, 7.83, 13.0], [2.79, 10.19, 13.03], [0.93, 6.39, 16.24], [0.93, 8.75, 16.28], [2.79, 7.56, 17.87], [2.79, 10.25, 18.85], [0.93, 7.56, 19.84], [0.93, 10.25, 20.82], [2.79, 9.06, 22.42], [2.79, 6.05, 22.45], [0.93, 7.62, 25.66], [0.93, 9.99, 25.69], [2.79, 8.79, 27.29], [2.86, 6.09, 28.35], [0.94, 8.79, 29.24], [1.04, 6.08, 30.31], [2.66, 10.08, 31.73], [3.11, 7.59, 31.79], [0.93, 15.92, 6.83], [0.92, 12.9, 6.85], [2.79, 11.71, 8.45], [2.79, 14.4, 9.44], [0.93, 11.71, 10.42], [0.93, 14.4, 11.4], [2.79, 13.2, 13.0], [2.79, 15.57, 13.03], [0.93, 11.77, 16.24], [0.93, 14.13, 16.28], [2.79, 12.94, 17.87], [2.79, 15.63, 18.85], [0.93, 12.94, 19.84], [0.93, 15.63, 20.82], [2.79, 14.44, 22.42], [2.79, 11.42, 22.45], [0.93, 13.0, 25.66], [0.93, 15.36, 25.69], [2.79, 14.17, 27.29], [2.71, 11.49, 28.33], [0.93, 14.16, 29.27], [0.8, 11.49, 30.28], [2.94, 15.61, 31.74], [2.56, 12.75, 31.97], [0.48, 4.21, 44.37], [2.34, 8.05, 44.24], [0.48, 9.29, 44.07], [2.34, 2.94, 43.98], [0.48, 6.76, 43.84], [2.34, 5.31, 43.71], [0.48, 2.88, 42.57], [2.34, 9.35, 42.29], [0.48, 5.13, 42.09], [2.34, 6.83, 42.04], [0.48, 8.1, 41.94], [2.34, 3.57, 41.48], [0.48, 9.95, 40.58], [2.34, 5.44, 40.25], [0.48, 6.69, 40.15], [2.34, 8.37, 40.08], [0.48, 4.19, 39.8], [2.34, 10.57, 39.46], [0.48, 8.4, 38.67], [2.34, 6.74, 38.34], [0.48, 10.6, 38.07], [2.34, 4.25, 38.02], [0.48, 5.51, 37.92], [2.34, 9.01, 37.5], [0.46, 7.37, 36.63], [2.34, 10.9, 36.25], [0.49, 4.11, 36.15], [2.33, 5.81, 36.09], [0.49, 9.62, 35.86], [2.3, 8.02, 35.42], [0.46, 5.84, 34.7], [2.34, 4.21, 34.29], [0.4, 8.04, 34.0], [2.31, 9.81, 34.04], [0.48, 2.93, 34.14], [2.31, 6.45, 33.56], [0.48, 12.27, 44.37], [2.34, 16.11, 44.24], [0.48, 1.22, 44.07], [2.34, 11.01, 43.98], [0.48, 14.82, 43.84], [2.34, 13.37, 43.71], [0.48, 10.94, 42.57], [2.34, 1.29, 42.29], [0.48, 13.19, 42.09], [2.34, 14.89, 42.04], [0.48, 0.03, 41.94], [2.34, 11.63, 41.48], [0.48, 1.88, 40.58], [2.34, 13.5, 40.25], [0.48, 14.75, 40.15], [2.34, 0.31, 40.08], [0.48, 12.25, 39.8], [2.34, 2.51, 39.46], [0.48, 0.33, 38.67], [2.34, 14.81, 38.34], [0.48, 2.54, 38.07], [2.34, 12.31, 38.02], [0.48, 13.58, 37.92], [2.35, 0.95, 37.51], [0.47, 15.43, 36.63], [2.35, 2.84, 36.24], [0.48, 12.17, 36.15], [2.34, 13.88, 36.1], [0.5, 1.56, 35.87], [2.31, 16.08, 35.43], [0.48, 13.91, 34.71], [2.31, 12.28, 34.28], [0.42, 16.12, 34.02], [2.34, 1.73, 34.04], [0.46, 11.0, 34.14], [2.35, 14.54, 33.59]], "relaxed_positions_A": [[0.93, 5.16, 6.83], [0.92, 2.14, 6.85], [2.79, 0.96, 8.45], [2.79, 3.65, 9.44], [0.93, 0.96, 10.42], [0.93, 3.65, 11.4], [2.79, 2.45, 13.0], [2.79, 4.82, 13.03], [0.93, 1.01, 16.24], [0.93, 3.38, 16.28], [2.79, 2.18, 17.87], [2.79, 4.88, 18.85], [0.93, 2.18, 19.84], [0.93, 4.88, 20.82], [2.79, 3.68, 22.42], [2.79, 0.67, 22.45], [0.93, 2.24, 25.66], [0.93, 4.61, 25.69], [2.79, 3.42, 27.29], [2.76, 0.72, 28.26], [0.9, 3.38, 29.26], [0.9, 0.72, 30.2], [2.66, 4.91, 31.89], [2.7, 2.0, 31.77], [0.93, 10.54, 6.83], [0.92, 7.52, 6.85], [2.79, 6.34, 8.45], [2.79, 9.03, 9.44], [0.93, 6.33, 10.42], [0.93, 9.02, 11.4], [2.79, 7.83, 13.0], [2.79, 10.19, 13.03], [0.93, 6.39, 16.24], [0.93, 8.75, 16.28], [2.79, 7.56, 17.87], [2.79, 10.25, 18.85], [0.93, 7.56, 19.84], [0.93, 10.25, 20.82], [2.79, 9.06, 22.42], [2.79, 6.05, 22.45], [0.93, 7.62, 25.66], [0.93, 9.99, 25.69], [2.79, 8.79, 27.29], [2.74, 6.07, 28.28], [0.92, 8.75, 29.22], [0.86, 5.99, 30.21], [2.7, 10.02, 31.69], [4.33, 7.64, 32.21], [0.93, 15.92, 6.83], [0.92, 12.9, 6.85], [2.79, 11.71, 8.45], [2.79, 14.4, 9.44], [0.93, 11.71, 10.42], [0.93, 14.4, 11.4], [2.79, 13.2, 13.0], [2.79, 15.57, 13.03], [0.93, 11.77, 16.24], [0.93, 14.13, 16.28], [2.79, 12.94, 17.87], [2.79, 15.63, 18.85], [0.93, 12.94, 19.84], [0.93, 15.63, 20.82], [2.79, 14.44, 22.42], [2.79, 11.42, 22.45], [0.93, 13.0, 25.66], [0.93, 15.36, 25.69], [2.79, 14.17, 27.29], [2.73, 11.48, 28.36], [0.91, 14.16, 29.27], [0.84, 11.5, 30.35], [2.77, 15.59, 31.69], [2.63, 12.8, 32.05], [0.63, 4.33, 44.51], [2.5, 8.17, 44.37], [0.64, 9.41, 44.2], [2.5, 3.06, 44.12], [0.64, 6.88, 43.98], [2.5, 5.43, 43.85], [0.64, 3.0, 42.71], [2.5, 9.48, 42.42], [0.64, 5.25, 42.22], [2.5, 6.95, 42.17], [0.64, 8.22, 42.07], [2.5, 3.69, 41.61], [0.64, 10.07, 40.72], [2.5, 5.56, 40.38], [0.64, 6.81, 40.29], [2.5, 8.49, 40.21], [0.64, 4.31, 39.94], [2.5, 10.7, 39.59], [0.64, 8.53, 38.81], [2.5, 6.86, 38.47], [0.64, 10.75, 38.2], [2.5, 4.36, 38.14], [0.64, 5.61, 38.03], [2.5, 9.16, 37.66], [0.64, 7.49, 36.79], [2.51, 11.04, 36.35], [0.65, 4.24, 36.22], [2.5, 5.94, 36.21], [0.65, 9.77, 36.03], [2.51, 8.14, 35.61], [0.65, 5.95, 34.75], [2.51, 4.41, 34.33], [0.65, 8.17, 34.32], [2.51, 9.87, 34.12], [0.66, 3.1, 34.18], [2.51, 6.72, 33.47], [0.63, 12.4, 44.51], [2.5, 16.23, 44.37], [0.64, 1.35, 44.2], [2.5, 11.13, 44.12], [0.64, 14.95, 43.98], [2.5, 13.49, 43.85], [0.64, 11.06, 42.71], [2.5, 1.41, 42.42], [0.64, 13.31, 42.22], [2.5, 15.02, 42.17], [0.64, 0.16, 42.07], [2.5, 11.76, 41.61], [0.64, 2.0, 40.72], [2.5, 13.62, 40.38], [0.64, 14.88, 40.29], [2.5, 0.43, 40.21], [0.64, 12.37, 39.94], [2.5, 2.63, 39.59], [0.64, 0.46, 38.78], [2.49, 14.94, 38.46], [0.64, 2.66, 38.17], [2.5, 12.44, 38.14], [0.64, 13.7, 38.02], [2.5, 1.08, 37.6], [0.64, 15.57, 36.73], [2.51, 2.99, 36.32], [0.65, 12.29, 36.24], [2.51, 14.0, 36.19], [0.66, 1.71, 35.95], [2.5, 16.21, 35.5], [0.65, 14.03, 34.78], [2.5, 12.36, 34.35], [0.63, 16.24, 34.15], [2.52, 1.9, 34.11], [0.64, 11.07, 34.21], [2.52, 14.62, 33.66]], "largest_force_eV_per_A": 0.034}, "notes_on_the_results": {"warnings": ["The Fermi level has reached r²SCAN's own conduction band, whose carriers hold it back, so the barriers are less sure. The edges are read just behind the relaxed atoms.", "The joined cell has rearranged, moving an atom of Se in HfSe₃ by 1.6 Å, and another search could end elsewhere.", "Co₂Si relaxed to a volume 6% under that of the measured structure from which it started."]}, "run_times": ["structure search with the learned potential PET-MAD and D3 (144 atoms): 341 s on 16 vCPUs (AMD EPYC).", "r²SCAN+rVV10 potentials and edges of a bulk crystal in our DFT code (8 atoms): 6 s on 16 vCPUs (AMD EPYC).", "HSE06 band edges of a bulk crystal in our DFT code (8 atoms): 15 s on 16 vCPUs (AMD EPYC).", "r²SCAN+rVV10 relaxation of a slab in our DFT code, 7 runs (72 to 144 atoms): 75 to 1,215 s each on 16 vCPUs (AMD EPYC).", "r²SCAN+rVV10 single point of a slab in our DFT code, 7 runs (72 to 144 atoms): 56 to 640 s each on 16 vCPUs (AMD EPYC)."]}